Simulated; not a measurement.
{"material": "amorphous C₉₄Si₆ at 3.417 g/cm³", "family": "covalent amorphous films", "design": {"base": "C", "second": "Si", "second_percent": 6, "third": null, "third_percent": 0, "fourth": null, "fourth_percent": 0, "packing": 104}, "nominal_atomic_percent": {"C": 94.0, "Si": 6.0}, "method": "Learned potentials (NEPs) cooled 6 melts of about 100 atoms (starting temperature 5400 to 6500 K) at 12 to 810 K/ps, at the design's density. Of several coolings of each, the amorphous one of lowest energy was annealed by the learned potential PET-MAD. The amorphous ones were 6 from NEP89. r²SCAN+rVV10 then relaxed each glass's atoms at 0 K. Springs hindered gas molecules from forming while it was hot, and where there is Si they also hinder any O from bonding to C or H. The density is an input. So fast a quench leaves far more dangling bonds than a real film has, and the composition may really crystallise or unmix. VASP then calculated the cells in r²SCAN+rVV10 at one k-point, without spin. A cell counts as relaxed if no force is over 0.15 eV/Å. A learned potential proposes how the ions follow a strain or a field, and directions in which it slides are pinned. That can leave one cell's modulus a fifth too high. The moduli are Voigt's averages, an upper bound. Neighbours are counted within 0.4 Å of the sum of their covalent radii but not across four-membered rings, and their means are over the atoms other than hydrogen. The mean bond length averages each kind of bond's median, and leaves out bonds to hydrogen. The formation energy is from the elements' crystals and molecules, whose runs had their own cutoff and k-meshes, with no correction. The electrons' responses are plain r²SCAN's. ε∞ and the Born charges are from our DFT code, by perturbation theory on a 6×6×6 mesh, and the ions' part of κ from its r²SCAN+rVV10 forces at one k-point, all with the cells as VASP had relaxed them. VASP's spectrum, of independent electrons on a 2×2×2 mesh, serves only to test each cell's gap and ε∞. No index is given.", "check_against_measurements": {"summary": "Against measurements on deposited films, at their measured densities, this method's mean error, and its root-mean-square error in a change, were: Young's modulus 15% high and 31% (9 cases, and 4 with no value); index 31% high and 76% (10 cases, and 7 with no value); dielectric constant κ 4% low and 23% (13 cases, and 1 with no value). Over amorphous materials of all sorts, they were 1% high and 2% for 50 bond lengths, and 1% high and 13% for 53 coordination numbers. The index did no better than predicting no change. No formation energy or thermal conductivity was compared. Those cases had ε∞, the Born charges and the forces from VASP, so κ with our DFT code's hasn't been compared with measurements.", "properties": {"Young's modulus": {"bar": "missed, with an error in a change of 31%, against a bar of 22% and 143% for predicting no change", "least_change_taken_as_resolved": "37%"}, "dielectric constant κ": {"bar": "missed, with an error in a change of 23%, against a bar of 15% and 40% for predicting no change", "least_change_taken_as_resolved": "27%"}, "mean bond length": {"bar": "missed, with an error in a change of 2.7% among films, against a bar of 2% and 22% for predicting no change", "least_change_taken_as_resolved": "4%"}, "mean coordination number": {"bar": "missed, with an error in a change of 13% (15% among films), against a bar of 10% and 69% for predicting no change", "least_change_taken_as_resolved": "17%"}}, "failed": {"refractive index": "an error in a change of 76%, against a bar of 3.5% and 18% for predicting no change"}}, "density_g_per_cm3": {"mean": 3.417, "standard_error": 0.0, "cells": 6}, "youngs_modulus_gpa": {"mean": 816.971, "standard_error": 5.58, "cells": 5}, "static_dielectric_constant": {"mean": 10.123, "standard_error": 0.764, "cells": 2}, "mean_coordination": {"mean": 3.967, "standard_error": 0.008, "cells": 6}, "mean_bond_length_angstrom": {"mean": 1.58, "standard_error": 0.003, "cells": 6}, "formation_energy_ev_per_atom": {"mean": 0.612, "standard_error": 0.014, "cells": 6}, "pressure_gpa": {"mean": 17.721, "standard_error": 1.152, "cells": 6}, "reuss_lower_bound_on_youngs_modulus_gpa": 809.0, "neighbours": {"C": {"C": {"number": 3.631, "median_distance_angstrom": 1.526}, "Si": {"number": 0.282, "median_distance_angstrom": 1.895}}, "Si": {"C": {"number": 4.417, "median_distance_angstrom": 1.895}, "Si": {"number": 0.389, "median_distance_angstrom": 2.393}}}, "notes_on_the_results": {"remarks": ["Cell 2 gave no response to a field. Its gap in r²SCAN is under 0.25 eV on the spectrum's mesh. Defect levels often inflate such a cell's ε∞, so it has no ε∞ or κ.", "Cell 3 gave no elastic constants. The learned potential, which proposes the ions' moves, kept sliding into other minima.", "Cell 3 gave no response to a field. Its gap in r²SCAN is under 0.25 eV on the spectrum's mesh. Defect levels often inflate such a cell's ε∞, so it has no ε∞ or κ.", "HSE06's highest filled and lowest empty levels at Γ, which may be a defect's, lie 1.18, 0.69, 0.74, 1.05 eV apart in the cells. It puts the six levels on each side of the gap 0.76 eV further apart, on average, than r²SCAN does."]}, "run_times": ["melt and quenches on learned NEPs in LAMMPS, and an anneal on PET-MAD-S 1.6, 6 runs (100 atoms): 3,885 to 5,784 s each on 4 vCPUs (AMD EPYC, Intel Xeon).", "r²SCAN response to a field in our DFT code, 2 runs (100 atoms): 31 to 34 s each on one H100.", "r²SCAN+rVV10 force constants in our DFT code, along moves proposed by the learned potential PET-MAD-S 1.6, 2 runs (100 atoms): 350 to 422 s each on 8 vCPUs (AMD EPYC, Intel Xeon)."]}